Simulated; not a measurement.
{"formula": "KLiTiN2", "space_group": "C2/m", "property": "effective masses", "method": {"name": "r²SCAN without spin–orbit coupling or phonons, as the bare bands' conductivity masses, averaged over each edge's carriers at 300 K", "program": "The DFT code and BoltzTraP2 26.3.1", "known_error": "In our tests against HSE06 with spin–orbit coupling, r²SCAN's mean masses were 8% off for the electrons of 12 semiconductors and 13% off for the holes of nine, which were mostly too light."}, "notes": ["A carrier's mass is the harmonic mean over directions.", "The distance to the next band is the least at one k-point, among the states within 0.1 eV of the edge.", "Values are capped at 50 mₑ. A heavier mass is only rough, and the interpolation's noise can make it far too light.", "Coordinates of k are in the reciprocal axes of the conventional cell.", "The remaining notes are on the crystal's structure and ground state.", "The gap in r²SCAN is typically 20 to 30% too narrow, by our tests."], "values": {"electron_mass_mₑ": 1.4, "electron_masses_by_direction_mₑ": {"at 9° from c": 0.87, "at 9° from the normal to the bc plane": 2.0, "along b": 2.2}, "electron_density_of_states_mass_mₑ": 1.4, "effective_density_of_conduction_states_at_300_K_per_cm3": 4.2e+19, "conduction_bottom_at": "Γ", "distance_to_the_next_conduction_band_eV": 0.62, "hole_mass_mₑ": 1.6, "hole_masses_by_direction_mₑ": {"along b": 0.56, "at 5° from c": 7.2, "at 5° from the normal to the bc plane": "over 50"}, "hole_density_of_states_mass_mₑ": 5.8, "effective_density_of_valence_states_at_300_K_per_cm3": 3.5e+20, "valence_top_at": "zone-boundary point k = (0.5, 0.5, −0.5)", "distance_to_the_next_valence_band_eV": 0.16}, "structure": {"cell": {"a": 10.988, "b": 3.426, "c": 7.867, "beta": 100.62}, "sites": [["K", "4i", 0.158, 0, 0.1373], ["Li", "4i", 0.1897, 0, 0.5445], ["Ti", "4i", 0.4473, 0, 0.3298], ["N", "4i", 0.1097, 0, 0.7769], ["N", "4i", 0.3853, 0, 0.5424]], "relaxed_in": "r²SCAN", "starting_structure": "a calculated one from the Alexandria database"}, "ground_state": {"method": "r²SCAN", "program": "dft", "energy_above_hull_meV_per_atom": 29, "magnetic_order": "none"}, "notes_on_the_results": {"notes": ["Holes, whose edge lies at the zone-boundary point k = (0.5, 0.5, −0.5): 0.56 mₑ along b, 7.18 at 5° from c and 100 at 5° from the normal to the bc plane, with a harmonic mean of 1.55. Their density-of-states mass, with all bands and valleys, is 5.77 mₑ. At the edge's own wavevector, the next band lies 0.18 eV lower. Among the states within 0.1 eV of the edge, that vertical distance falls to about 0.16 eV."]}, "run_times": {"this_property": ["r²SCAN single point with band energies, 2 runs (10 atoms, 81 k-points): 11 s (bands at 1 k-point) and 18 s (bands at 112 k-points) on 4 vCPUs (Intel Xeon).", "r²SCAN single point with band energies, 4 runs (10 atoms, 81 k-points): from 6 s (bands at 320 k-points) to 17 s (bands at 266 k-points) on 16 vCPUs (Intel Xeon), summing to 40 s.", "BoltzTraP2, band interpolation and Boltzmann transport (10 atoms, 5 bands, 642 irreducible k-points): 9 s on 4 vCPUs (AMD EPYC).", "Together these used 13 vCPU-minutes."]}}